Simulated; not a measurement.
{"material": "amorphous Zr₆₀Hf₄₀ oxynitride with 50% N", "family": "amorphous high-κ oxides", "design": {"base": "Hf", "second": "Zr", "second_percent": 60, "third": null, "third_percent": 0, "fourth": null, "fourth_percent": 0, "nitrogen": 50}, "nominal_atomic_percent": {"Hf": 15.38, "N": 30.77, "O": 30.77, "Zr": 23.08}, "method": "The learned potential PET-MAD-S 1.6 cooled 6 melts of about 104 atoms (starting temperature 4400 to 4500 K) at 98 to 880 K/ps, with its pressure corrected to DFT's, to 45% of their starting temperature, and then to 300 K in a few ps. r²SCAN+rVV10 then relaxed each glass's atoms and volume at 0 K. Springs kept the hot anions from pairing. So fast a quench leaves more disorder than a real glass has, and the composition may really crystallise or unmix. VASP then calculated the cells in r²SCAN+rVV10 at one k-point, without spin. A cell counts as relaxed if no force is over 0.15 eV/Å. A learned potential proposes how the ions follow a strain or a field, and directions in which it slides are pinned. That can leave one cell's modulus a fifth too high. The moduli are Voigt's averages, an upper bound. Neighbours are counted within 1.32 times the cation's usual distance to its three nearest anions, and their means are over the cations. The mean bond length averages each kind of bond's median. The formation energy is from the elements' crystals and molecules, whose runs had their own cutoff and k-meshes, with no correction. The electrons' responses are plain r²SCAN's. The spectrum is of independent electrons on a finer mesh, with the empty bands raised by HSE06's shift. Tauc's line is fitted where α is 30,000 to 200,000 per cm, and no gap is given where it ends well below the cells' lowest transitions. The index is at 633 nm, from ε∞ in a finite field, with that spectrum's dispersion.", "check_against_measurements": {"summary": "Against measurements on dense films and bulk glasses of oxides and oxynitrides, this method's mean error, and its root-mean-square error in a change, were: density 1% low and 5% (45 cases); Young's modulus 18% low and 21% (29 cases); index 1% high and 3% (34 cases); dielectric constant κ 3% low and 37% (76 cases); Tauc gap 13% low and 23% (31 cases, and 1 with no value). Over amorphous materials of all sorts, they were 1% high and 2% for 50 bond lengths, and 1% high and 13% for 53 coordination numbers. No formation energy or thermal conductivity was compared.", "properties": {"density": {"bar": "met", "least_change_taken_as_resolved": "12%"}, "Young's modulus": {"bar": "missed, with an error in a change of 21% (23% among films), against a bar of 11% and 64% for predicting no change", "least_change_taken_as_resolved": "26%"}, "refractive index": {"bar": "missed, with an error in a change of 4.1% among films, against a bar of 3.5% and 19% for predicting no change", "least_change_taken_as_resolved": "7%"}, "dielectric constant κ": {"bar": "missed, with an error in a change of 37% (45% among films), against a bar of 15% and 90% for predicting no change", "least_change_taken_as_resolved": "57%"}, "Tauc gap": {"bar": "missed, with an error in a change of 23%, against a bar of 9% and 39% for predicting no change", "least_change_taken_as_resolved": "26%"}, "mean bond length": {"bar": "missed, with an error in a change of 2.7% among films, against a bar of 2% and 22% for predicting no change", "least_change_taken_as_resolved": "4%"}, "mean coordination number": {"bar": "missed, with an error in a change of 13% (15% among films), against a bar of 10% and 69% for predicting no change", "least_change_taken_as_resolved": "17%"}}}, "known_limit": "In the comparison with measurements, five of nine films with much La or Zr had a calculated κ of 1.6 to 1.8 times the measured one, though two of LaLuO₃ had a third too little. So a rise in κ that comes from adding either may not be real.", "density_g_per_cm3": {"mean": 7.361, "standard_error": 0.049, "cells": 6}, "youngs_modulus_gpa": {"mean": 155.881, "standard_error": 3.87, "cells": 6}, "refractive_index": {"mean": 2.589, "standard_error": 0.01, "cells": 4}, "static_dielectric_constant": {"mean": 28.82, "standard_error": 0.235, "cells": 4}, "tauc_gap_ev": {"mean": 2.97, "standard_error": 0.038, "cells": 4}, "mean_coordination": {"mean": 5.979, "standard_error": 0.057, "cells": 6}, "mean_bond_length_angstrom": {"mean": 2.153, "standard_error": 0.004, "cells": 6}, "formation_energy_ev_per_atom": {"mean": -2.632, "standard_error": 0.008, "cells": 6}, "reuss_lower_bound_on_youngs_modulus_gpa": 139.071, "neighbours": {"Hf": {"N": {"number": 3.146, "median_distance_angstrom": 2.143}, "O": {"number": 2.729, "median_distance_angstrom": 2.119}}, "N": {"Hf": {"number": 1.573, "median_distance_angstrom": 2.143}, "Zr": {"number": 2.411, "median_distance_angstrom": 2.171}}, "O": {"Hf": {"number": 1.365, "median_distance_angstrom": 2.119}, "Zr": {"number": 2.125, "median_distance_angstrom": 2.162}}, "Zr": {"N": {"number": 3.215, "median_distance_angstrom": 2.171}, "O": {"number": 2.833, "median_distance_angstrom": 2.162}}}, "spectrum": {"note": "Near and below the gap it includes the defect states that so fast a quench leaves.", "photon_energy_ev": [2.0, 2.5, 3.0, 3.5, 4.0, 4.5, 5.0, 5.5, 6.0], "epsilon_2": [0.0, 0.0, 0.014, 0.703, 2.062, 3.758, 5.135, 6.114, 6.63]}, "notes_on_the_results": {"remarks": ["3 of the 6 melts showed Bragg peaks at first, and ended amorphous only when cooled again, faster.", "HSE06's highest filled and lowest empty levels at Γ, which may be a defect's, lie 3.18, 3.21, 3.13, 3.00 eV apart in the cells. It puts the six levels on each side of the gap 0.79 eV further apart, on average, than r²SCAN does.", "Tauc's line is fitted to the cells' mean r²SCAN spectrum of independent electrons, raised by that much, where α is 30,000 to 200,000 cm⁻¹. α first reaches 10,000 cm⁻¹ at 3.25 eV and 100,000 cm⁻¹ at 3.85 eV.", "The cells' own indices are 2.562, 2.603, 2.606, 2.584, and those cells' mean density is 7.428 g/cm³."]}, "run_times": ["melt and quench on the learned potential PET-MAD-S 1.6 (with VASP's single points, to correct its pressure), 6 runs (104 atoms): 4,385 to 14,986 s each on 4 vCPUs (AMD EPYC, Intel Xeon).", "r²SCAN+rVV10 relaxation in VASP, 6 runs (104 atoms): 542 to 998 s each on 16 vCPUs (AMD EPYC, Intel Xeon).", "r²SCAN response to a field in VASP, 4 runs (104 atoms): 1,473 to 3,708 s each on 16 vCPUs (AMD EPYC, Intel Xeon).", "r²SCAN+rVV10 force constants in VASP, 4 runs (104 atoms): 603 to 1,219 s each on 16 vCPUs (AMD EPYC).", "r²SCAN+rVV10 elastic constants in VASP, 6 runs (104 atoms): 1,011 to 1,607 s each on 16 vCPUs (AMD EPYC).", "HSE06 levels in VASP, 4 runs (104 atoms): 299 to 371 s each on 16 vCPUs (AMD EPYC, Intel Xeon).", "r²SCAN optical spectrum in VASP, 4 runs (104 atoms): 624 to 1,466 s each on 16 vCPUs (AMD EPYC, Intel Xeon)."]}